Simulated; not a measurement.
{"formula": "C7H7ClO4", "space_group": "P-1", "property": "orbital make-up of the electronic states", "method": {"name": "r²SCAN+rVV10, with Löwdin's projections of the states", "program": "our DFT code", "known_error": "In our tests on 61 crystals, our DFT code and VASP agreed within 0.05 eV on a centre and 1 point on a share nine times in ten, but another choice of orbitals often changes a share by 10 to 60% of itself, and typically moves a centre by 0.1 eV, or by 0.3 for an early metal's d and 0.7 for a metal's p."}, "notes": ["Our DFT code projects the states on free atoms' orbitals, made orthogonal by Löwdin's method, and our own script averages over energy, so counts and shares are approximate.", "A shell's centre is the mean energy of the middle 80% of its filled states, over all its element's atoms, and its marks are the means around their 10% and 90% points. Its count includes its share of the bonds, so a formally empty shell has one too.", "Energies are from the valence-band top, and states are counted down to −12 eV. A shell may have gaps between its marks, so its centre is a mean and needn't be a level. Weight in a distant band can pull a mark far out, and the centre too.", "The shares of the highest filled and the lowest empty state are means over any states that are degenerate with them. Those within 0.3 eV can differ, since a flatter band nearby can outweigh that state.", "The rest of the states lies in shells that aren't named, such as most elements' outer s, or in no orbital, as between the atoms.", "The remaining notes are on the crystal's structure and ground state.", "In a crystal of molecules, the gap in r²SCAN+rVV10 was typically 35 to 45% narrower than by G₀W₀ in our tests."], "caution": "Some of these results are doubtful; see the notes after them.", "structure": {"cell": {"a": 3.636, "b": 8.094, "c": 12.928, "alpha": 81.23, "beta": 87.25, "gamma": 82.6}, "sites": [["C", "2i", -0.0058, 0.2509, 0.256], ["C", "2i", 0.0437, 0.9195, 0.7076], ["C", "2i", 0.0907, 0.6817, 0.8476], ["C", "2i", 0.1328, 0.3539, 0.326], ["C", "2i", 0.159, 0.0202, 0.775], ["C", "2i", 0.2067, 0.7834, 0.9128], ["C", "2i", 0.2385, 0.9525, 0.8774], ["H", "2i", 0.0622, 0.5511, 0.8756], ["H", "2i", 0.1198, 0.1003, 0.4259], ["H", "2i", 0.1874, 0.1511, 0.7462], ["H", "2i", 0.2782, 0.5708, 0.3386], ["H", "2i", 0.2888, 0.7953, 0.4039], ["H", "2i", 0.327, 0.0317, 0.9293], ["H", "2i", 0.4304, 0.3383, 0.5337], ["O", "2i", 0.0333, 0.0102, 0.3917], ["O", "2i", 0.174, 0.5083, 0.2856], ["O", "2i", 0.2097, 0.2946, 0.4183], ["O", "2i", 0.444, 0.6889, 0.3999], ["Cl", "2i", 0.3165, 0.7004, 0.0412]], "relaxed_in": "r²SCAN+rVV10", "starting_structure": "a measured one from the Crystallography Open Database"}, "values": {"filled_shells": {"C 2p": {"electrons_per_atom": 2.5, "centre_eV": -5.23, "lower_mark_eV": -9.4, "upper_mark_eV": -1.2}, "H 1s": {"electrons_per_atom": 0.5, "centre_eV": -6.91, "lower_mark_eV": -10.1, "upper_mark_eV": -3.9}, "O 2p": {"electrons_per_atom": 4.7, "centre_eV": -4.81, "lower_mark_eV": -8.9, "upper_mark_eV": -2.0}, "Cl 3p": {"electrons_per_atom": 5.1, "centre_eV": -3.26, "lower_mark_eV": -6.6, "upper_mark_eV": -1.5}}, "shares_within_0.3_eV_of_the_valence_band_top_percent": {"C 2p": 66, "Cl 3p": 17, "O 2p": 16, "the rest": 1}, "shares_within_0.3_eV_of_the_conduction_band_bottom_percent": {"C 2p": 77, "O 2p": 18, "the rest": 4}, "shares_of_the_highest_filled_state_percent": {"C 2p": 68, "Cl 3p": 16, "O 2p": 15, "the rest": 1}, "shares_of_the_lowest_empty_state_percent": {"C 2p": 78, "O 2p": 17, "the rest": 5}}, "ground_state": {"method": "r²SCAN+rVV10", "program": "our DFT code", "energy_above_hull_meV_per_atom": 173, "magnetic_order": "none"}, "notes_on_the_results": {"notes": ["What a shell has below the lowest energy that is counted, as in the 2s bands of N, O and F, is left out, so its count can be short. That limit may run through a band here, so the marks and centres of H 1s may depend on it.", "The remaining notes are on the crystal's structure and ground state.", "Its volume ends 5% smaller than in the measured structure from which it began. The calculation leaves out thermal and zero-point expansion."]}, "run_times": {"this_property": ["Our DFT code, r²SCAN+rVV10 single point with density of states (38 atoms, 84 k-points, 525-point k-mesh for the density of states): 73 s on 16 vCPUs (AMD EPYC)."]}}